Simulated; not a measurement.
{"formula": "BaCaVO(PO4)2", "space_group": "P2_1/c", "property": "orbital make-up of the electronic states", "method": {"name": "r²SCAN+U (U = 1 eV on V), with Löwdin's projections of the states", "program": "our DFT code", "known_error": "In our tests on eleven compounds of Cr to Ni, VASP's U, which acts on other orbitals than our DFT code's, gave the d states 1 to 9 points more of the valence edge, in one made the lowest empty state another band's, and moved the d states' centre up by up to 0.4 eV and the anion's p down by up to 0.6 in the five where those were compared, while another choice of orbitals often changes a share by 10 to 60% of itself."}, "notes": ["Our DFT code projects the states on free atoms' orbitals, made orthogonal by Löwdin's method, and our own script averages over energy, so counts and shares are approximate.", "A shell's centre is the mean energy of the middle 80% of its filled states, over all its element's atoms, and its marks are the means around their 10% and 90% points. Its count includes its share of the bonds, so a formally empty shell has one too.", "What a shell has below the lowest energy that is counted, as in the 2s bands of N, O and F, is left out, so its count can be short.", "Energies are from the valence-band top, and states are counted down to −12 eV, or −17 for Ba 5p. A shell may have gaps between its marks, so its centre is a mean and needn't be a level. Weight in a distant band can pull a mark far out, and the centre too.", "The U lowers the filled states of the shell that it acts on and raises the empty ones, so these figures depend on its size.", "The shares of the highest filled and the lowest empty state are means over any states that are degenerate with them. Those within 0.3 eV can differ, since a flatter band nearby can outweigh that state.", "The rest of the states lies in shells that aren't named, such as most elements' outer s, or in no orbital, as between the atoms. Most metals' empty p shells aren't projected on, so their neighbours' counts and shares take in part of that weight.", "The empty d shells of Ba and Ca are projected on for the shares, and not for the counts.", "The d shells of Ba and Ca are wide enough to take in part of the neighbours' states, so their weight in the filled states can be too high.", "These states are calculated without spin–orbit coupling, which would split Ba 5p.", "The remaining notes are on the crystal's structure and ground state.", "r²SCAN+U can choose the wrong magnetic order, or give one to a crystal that really has none.", "A U can give moments to a compound with one d electron that really has none, as it does the metal SrVO₃, and VO₂, whose ions really pair."], "caution": "The crystal's structure or ground state is in some doubt; see the notes after the results.", "structure": {"cell": {"a": 7.307, "b": 7.053, "c": 14.474, "beta": 101.62}, "sites": [["Ba", "4e", 0.1211, 0.2347, 0.0718], ["Ca", "4e", 0.3114, 0.0193, 0.8395], ["V", "4e", 0.3456, 0.5155, 0.8323], ["P", "4e", 0.038, 0.7235, 0.1994], ["P", "4e", 0.3779, 0.7241, 0.9989], ["O", "4e", 0.0033, 0.6179, 0.6268], ["O", "4e", 0.1359, 0.5482, 0.1744], ["O", "4e", 0.1522, 0.7141, 0.7979], ["O", "4e", 0.1615, 0.1793, 0.2806], ["O", "4e", 0.2387, 0.5599, 0.9753], ["O", "4e", 0.2837, 0.5827, 0.4956], ["O", "4e", 0.4536, 0.5301, 0.7457], ["O", "4e", 0.4785, 0.201, 0.4076], ["O", "4e", 0.4868, 0.7208, 0.915]], "relaxed_in": "r²SCAN+U (U = 1 eV on V)", "starting_structure": "a measured one from the Crystallography Open Database"}, "values": {"filled_shells": {"Ba 5p": {"electrons_per_atom": 6.0, "centre_eV": -11.39, "lower_mark_eV": -11.6, "upper_mark_eV": -10.2}, "V 3d": {"electrons_per_atom": 3.0, "centre_eV": -3.29, "lower_mark_eV": -6.4, "upper_mark_eV": -0.1}, "P 3p": {"electrons_per_atom": 1.0, "centre_eV": -6.04, "lower_mark_eV": -7.0, "upper_mark_eV": -3.7}, "O 2p": {"electrons_per_atom": 5.1, "centre_eV": -3.78, "lower_mark_eV": -6.9, "upper_mark_eV": -1.7}}, "shares_within_0.3_eV_of_the_valence_band_top_percent": {"V 3d": 71, "O 2p": 26, "Ca 3d": 1, "P 3p": 1, "the rest": 2}, "shares_within_0.3_eV_of_the_conduction_band_bottom_percent": {"V 3d": 70, "O 2p": 25, "Ca 3d": 2, "Ba 5d": 1, "the rest": 3}, "shares_of_the_highest_filled_state_percent": {"V 3d": 69, "O 2p": 29, "the rest": 2}, "shares_of_the_lowest_empty_state_percent": {"V 3d": 71, "O 2p": 22, "Ca 3d": 2, "Ba 5d": 1, "the rest": 3}, "other_spins_edge_below_the_valence_band_top_eV": 1.41, "other_spins_edge_above_the_conduction_band_bottom_eV": 0.75, "top_and_bottom_have_opposite_spins": false}, "ground_state": {"method": "r²SCAN+U", "program": "our DFT code", "energy_above_hull_meV_per_atom": 0, "magnetic_order": "ferromagnetic", "kind_of_order_is_decided_in_this_method": false}, "notes_on_the_results": {"notes": ["The highest energy at which Ba 5p holds most of the states is −11.17 eV, and the next band begins 1.95 eV above that.", "The remaining notes are on the crystal's structure and ground state.", "The magnetic order is undecided, since the lowest states are too close to rank with confidence.", "The electrons with a U may settle in several states, and this is the lowest that a search found in this cell."]}, "run_times": {"this_property": ["Our DFT code, r²SCAN+U single point with density of states, 2 runs (56 atoms, 48 k-points, 256-point k-mesh for the density of states, spin-polarised): 6.8 to 7.0 min each on 16 vCPUs (AMD EPYC).", "Of these, the runs added for the analysis of the shells (methods run: r²SCAN+U) used 1.8 vCPU-hours.", "Of these, the runs added for the analysis of the band edges (methods run: r²SCAN+U) used 1.9 vCPU-hours.", "A calculation may also rest on runs that weren't added for it."]}}